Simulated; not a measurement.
{"formula": "Ba2Pd3Ag", "space_group": "R-3m", "property": "Bader charges", "method": {"name": "r²SCAN, with Bader's analysis of the density", "program": "our DFT code", "known_error": "In our tests on over 100 crystals, our DFT code's and VASP's mean charges of an element differed by 0.01 e in the median, and by about 0.3 e at most, in perchlorates, where our DFT code's match a calculation with all the electrons."}, "notes": ["A Bader charge is not an oxidation state: in a salt it's usually smaller, and in an alloy it also counts how the atoms share the space.", "Our own script averages the atoms' charges, and gives any maximum of the density on a bond between two like atoms of a non-metal or metalloid to those atoms.", "Electrons between the atoms, as in an electride, count as an atom's unless the density has a maximum there."], "structure": {"cell": {"a": 5.832, "c": 13.685}, "sites": [["Ba", "6c", 0, 0, 0.3743], ["Pd", "9d", 0.5, 0, 0.5], ["Ag", "3a", 0, 0, 0]], "relaxed_in": "r²SCAN", "starting_structure": "a calculated one from the Alexandria database"}, "values": {"mean_charges_e": {"Ba": 1.14, "Pd": -0.65, "Ag": -0.33}, "mean_basin_volumes_Å3": {"Ba": 24.0, "Pd": 21.9, "Ag": 20.6}}, "ground_state": {"method": "r²SCAN", "program": "our DFT code", "energy_above_hull_meV_per_atom": 39, "magnetic_order": "none"}, "run_times": {"this_property": ["Our DFT code, r²SCAN single point with Bader charges (6 atoms, 9×9×9 k-mesh): 16 s on 4 vCPUs (AMD EPYC)."]}}